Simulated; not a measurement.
{"formula": "La2Y2Rh3", "space_group": "I2_13", "property": "Bader charges", "method": {"name": "r²SCAN, with Bader's analysis of the density", "program": "our DFT code", "known_error": "In our tests on over 100 crystals, our DFT code's and VASP's mean charges of an element differed by 0.01 e in the median, and by about 0.3 e at most, in perchlorates, where our DFT code's match a calculation with all the electrons."}, "notes": ["A Bader charge is not an oxidation state: in a salt it's usually smaller, and in an alloy it also counts how the atoms share the space.", "Our own script averages the atoms' charges, and gives any maximum of the density on a bond between two like atoms of a non-metal or metalloid to those atoms.", "Electrons between the atoms, as in an electride, count as an atom's unless the density has a maximum there."], "structure": {"cell": {"a": 8.796}, "sites": [["La", "8a", 0.0572, 0.0572, 0.0572], ["Y", "8a", 0.303, 0.303, 0.303], ["Rh", "12b", 0.419, 0, 0.25]], "relaxed_in": "r²SCAN", "starting_structure": "a calculated one from the Alexandria database"}, "values": {"mean_charges_e": {"La": 1.19, "Y": 1.59, "Rh": -1.85}, "mean_basin_volumes_Å3": {"La": 23.4, "Y": 16.4, "Rh": 30.2}}, "ground_state": {"method": "r²SCAN", "program": "our DFT code", "energy_above_hull_meV_per_atom": 10, "magnetic_order": "none"}, "run_times": {"this_property": ["Our DFT code, r²SCAN single point with Bader charges (14 atoms, 256 k-points): 47 s on 4 vCPUs (AMD EPYC)."]}}